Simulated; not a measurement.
{"formula": "Li5I4Br", "space_group": "P3m1", "property": "relaxed structure and formation energy", "method": {"name": "r²SCAN+rVV10", "program": "our DFT code"}, "notes": ["A learned potential took the relaxation's first steps, and DFT finished it. No distortion of lower symmetry was looked for, except any that an order of spins or orbitals brings, so the crystal may be unstable against one.", "The values with spin–orbit coupling rest on a further run, with no atom moved. All the others leave it out. In our tests on six compounds, our DFT code and VASP differed by 0.01 eV per atom on average in the coupling's effect on the formation energy.", "The hull is built from a list of measured and predicted phases of these elements, in the same method. Most of those were relaxed by a learned potential and then loosely by DFT, which in a few left the potential's cell as it was.", "A label such as Li1 counts that element's sites, in the structure's order.", "The formation energy is relative to bcc Li, solid I₂ and solid Br₂.", "Our list of phases has no other structure of this formula, so none was compared.", "The gap of a halide in r²SCAN+rVV10 is typically 25 to 35% too narrow, by our tests.", "With spin–orbit coupling a gap in r²SCAN+rVV10 is usually too narrow, so it needn't be nearer the real one than the gap without."], "structure": {"cell": {"a": 4.436, "c": 35.847}, "sites": [["Li", "1a", 0, 0, 0], ["Li", "1a", 0, 0, 0.1897], ["Li", "1a", 0, 0, 0.38], ["Li", "1a", 0, 0, 0.5871], ["Li", "1a", 0, 0, 0.7936], ["Li", "1b", "1/3", "2/3", 0.1036], ["Li", "1b", "1/3", "2/3", 0.2939], ["Li", "1b", "1/3", "2/3", 0.4838], ["Li", "1b", "1/3", "2/3", 0.6903], ["Li", "1b", "1/3", "2/3", 0.8968], ["I", "1a", 0, 0, 0.0769], ["I", "1a", 0, 0, 0.2672], ["I", "1a", 0, 0, 0.4575], ["I", "1a", 0, 0, 0.664], ["I", "1a", 0, 0, 0.8705], ["I", "1b", "1/3", "2/3", 0.5608], ["I", "1b", "1/3", "2/3", 0.7673], ["I", "1b", "1/3", "2/3", 0.9737], ["Br", "1b", "1/3", "2/3", 0.1731], ["Br", "1b", "1/3", "2/3", 0.3634]], "relaxed_in": "r²SCAN+rVV10", "before_relaxation": {"source": "a calculated one from the Alexandria database", "space_group": "P3m1", "cell": {"a": 4.495, "c": 36.439}, "sites": [["Li", "1a", 0, 0, 0], ["Li", "1a", 0, 0, 0.1896], ["Li", "1a", 0, 0, 0.3804], ["Li", "1a", 0, 0, 0.5881], ["Li", "1a", 0, 0, 0.7943], ["Li", "1b", "1/3", "2/3", 0.1031], ["Li", "1b", "1/3", "2/3", 0.2938], ["Li", "1b", "1/3", "2/3", 0.4845], ["Li", "1b", "1/3", "2/3", 0.6913], ["Li", "1b", "1/3", "2/3", 0.8972], ["I", "1a", 0, 0, 0.0767], ["I", "1a", 0, 0, 0.2673], ["I", "1a", 0, 0, 0.4581], ["I", "1a", 0, 0, 0.6646], ["I", "1a", 0, 0, 0.8707], ["I", "1b", "1/3", "2/3", 0.5613], ["I", "1b", "1/3", "2/3", 0.7677], ["I", "1b", "1/3", "2/3", 0.9737], ["Br", "1b", "1/3", "2/3", 0.1726], ["Br", "1b", "1/3", "2/3", 0.3635]]}}, "values": {"formation_energy_eV_per_atom": -1.429, "energy_above_hull_meV_per_atom": 10, "cohesive_energy_eV_per_atom": 2.97, "band_gap_eV": 4.6, "gap_is_direct": true, "least_direct_gap_eV": 4.6, "density_g_per_cm3": 3.38, "volume_Å3_per_atom": 30.54, "magnetic_order": "none", "formation_energy_with_spin_orbit_eV_per_atom": -1.416, "band_gap_with_spin_orbit_eV": 4.27, "least_direct_gap_with_spin_orbit_eV": 4.27, "dimensions_of_bonding": 3, "is_polar": true, "nearest_neighbours_Å": {"Li–Br": 2.49, "Li–I": 2.73}, "neighbours": {"Li1, Li4, Li5, Li8, Li9 and Li10": "4 I at 2.73 to 2.76 Å [LiI₄ tetrahedron]", "Li2 and Li3": "3 Br at 2.63 Å and 1 I at 2.78 Å [LiBr₃I tetrahedron, angles 103 to 115°]", "Li6 and Li7": "1 Br at 2.49 Å and 3 I at 2.73 Å [LiBrI₃ tetrahedron]", "I1, I2, I3, I4, I5, I6, I7 and I8": "4 Li at 2.73 to 2.78 Å", "Br1 and Br2": "4 Li at 2.49 to 2.63 Å"}, "lowest_mixture_of_other_formulas": [{"formula": "LiI", "space_group": "Fm-3m", "share_of_atoms": 0.8, "formation_energy_eV_per_atom": -1.365, "structure_is_from": "the Materials Project"}, {"formula": "LiBr", "space_group": "Fm-3m", "share_of_atoms": 0.2, "formation_energy_eV_per_atom": -1.736, "structure_is_from": "the Materials Project"}], "energy_above_that_mixture_meV_per_atom": 10}, "notes_on_the_results": {"notes": ["Through its 1 to 4 I and 0 to 3 Br, each Li shares corners with 12 Li (Li–I/Br–Li 103 to 115°).", "The relaxed crystal is itself among the listed phases, one from Alexandria.", "No moments survive from a start with parallel spins.", "The band gap is direct, at Γ."], "on_the_method": {"known_error": "On compounds with a large volume per atom in our tests, it missed measured formation enthalpies by 0.06 eV per atom and volumes by 1.7% on average. Its competing phases and elements may have used any of our builds. Put on one zero, their energies agreed within 0.13 meV per atom in nine of ten, but about one magnetic run in fifty ended in another state."}}, "run_times": {"relaxation_and_ground_state": ["The learned potential PET-MAD, first guess at the structure, which DFT may not use (20 atoms): 11 s on 4 vCPUs (Intel Xeon).", "Our DFT code, r²SCAN+rVV10 single point, 2 runs (20 atoms, 25 k-points): 26 s and 44 s (spin-polarised) on 4 vCPUs (Intel Xeon).", "Our DFT code, r²SCAN+rVV10 single point (20 atoms, 144 k-points): 21 s on 16 vCPUs (Intel Xeon).", "Our DFT code, r²SCAN+rVV10 relaxation (20 atoms, 25 k-points, 5 steps): 16 s on 16 vCPUs (Intel Xeon).", "Our DFT code, r²SCAN+rVV10 single point with band energies (20 atoms, 25 k-points, bands at 26 k-points): 16 s on 16 vCPUs (Intel Xeon).", "Our DFT code, r²SCAN+rVV10 single point with band energies (20 atoms, 25 k-points, bands at 6 k-points): 35 s on 4 vCPUs (Intel Xeon).", "Our DFT code, r²SCAN+rVV10+SOC single point with band energies, 2 runs (20 atoms, 25 k-points): 25 s (bands at 8 k-points) and 29 s (with a search for the band edges over many further k-points) on 16 vCPUs (Intel Xeon).", "Together these used 36 vCPU-minutes."]}}